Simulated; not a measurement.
{"formula": "VMo2", "space_group": "C2/m", "property": "electric field gradients and quadrupole couplings", "method": {"name": "r²SCAN", "program": "dft", "known_error": "In our tests on 74 crystals, 83 quadrupole couplings of various elements lay typically 10% from the measured ones, and within 25% four times in five, though small ones can be far off."}, "notes": ["The gradients are for atoms at rest. Vzz is the tensor's principal value of largest size. A coupling is the size of eQVzz/h, for the isotope's tabulated quadrupole moment Q (Stone, IAEA, INDC(NDS)-0833, 2021). A site's number counts its element's sites in the structure's order."], "caution": "Some of these results are doubtful; see the notes after them.", "values": {"sites": {"V": {"Vzz_1e21_V_per_m2": 0.28, "asymmetry": 0.62, "Vzz_axis": "along its bonds to Mo and V", "isotope": "51V", "quadrupole_coupling_size_MHz": 0.351, "highest_NQR_line_MHz": 0.072}, "Mo1": {"Vzz_1e21_V_per_m2": -0.56, "asymmetry": 0.06, "isotope": "95Mo", "quadrupole_coupling_size_MHz": 0.298, "highest_NQR_line_MHz": 0.089}, "Mo2": {"Vzz_1e21_V_per_m2": -0.53, "asymmetry": 0.33, "isotope": "95Mo", "quadrupole_coupling_size_MHz": 0.281, "highest_NQR_line_MHz": 0.083}}}, "structure": {"cell": {"a": 9.28, "b": 4.362, "c": 5.341, "beta": 124.88}, "sites": [["V", "4i", 0.1678, 0, 0.2546], ["Mo", "4i", 0.1666, 0, 0.7497], ["Mo", "4i", 0.4999, 0, 0.7527]], "relaxed_in": "r²SCAN", "starting_structure": "a calculated one from the Alexandria database"}, "ground_state": {"method": "r²SCAN", "program": "dft", "energy_above_hull_meV_per_atom": 8, "magnetic_order": "none"}, "notes_on_the_results": {"notes": ["By Löwdin's projections, V's d orbitals hold 3.87 electrons, and dxy + dx²−y² − (dxz + dyz)/2 − dz² is +0.01, with z along the axis of Vzz. These counts move charge from anions to cations, so they compare only between sites with like neighbours, and to about 0.03 electron. A positive imbalance makes Vzz more positive, but uneven p orbitals, which aren't counted, often outweigh it.", "At Mo1 and Mo2, a coarser mesh of k-points may change the gradient by up to a quarter, or by 0.04 × 10²¹ V/m² where it is small.", "The remaining notes are on the crystal's structure and ground state.", "The crystal lies 8 meV per atom above another structure of this formula, one from Alexandria in space group I4/mmm."]}, "run_times": {"this_property": ["r²SCAN single point with electric field gradients, 2 runs (6 atoms): 17 s (4,500 k-points) and 22 s (2,304 k-points) on 16 vCPUs.", "r²SCAN single point (6 atoms, 972 k-points): 47 s on 4 vCPUs (Intel Xeon).", "Together these used 14 vCPU-minutes."]}}